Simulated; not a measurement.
{"property": "adsorption energy", "adsorbate": "SF4", "adsorbate_name": "sulfur tetrafluoride", "adsorbate_formula": "F4S", "surface": "Ru(0001), with a full layer of H in fcc hollows", "series": ["Adsorption of fluorinating gases on Ru(0001), with a full layer of H in fcc hollows, changing the gas", "Adsorption of compounds of S on Ru(0001), with a full layer of H in fcc hollows, changing the ligands", "Adsorption of the compounds MF4 on Ru(0001), with a full layer of H in fcc hollows, changing the central atom M", "Adsorption of SF4 on Ru(0001), changing how the surface is ended"], "definition": "The energy of the slab with one adsorbate, less those of the relaxed clean slab and the free adsorbate, so that a negative one means binding. It has no zero-point, thermal or spin–orbit term.", "method": "Plane-wave PAW DFT, with a dipole correction and Gaussian smearing of 0.2 eV, extrapolated to none. r²SCAN+rVV10 relaxed the slabs at a cutoff of 570 eV with a shifted 2×2 mesh, and their energies are single points with a shifted 3×3 mesh. rev-vdW-DF2 and vdW-DF2 each relaxed the lowest structure and its references again, with no search of its own (so a looser form may be lower in it) and with the slab scaled to its own lattice, at 510 eV (570 for vdW-DF2). The free adsorbate is in a box, at Γ with 0.01 eV of smearing. The DFT code's cutoffs are the middle of a smooth edge, and its single points have its search for lower electronic states. The slab's runs have no spin.", "slab": "The slab was cut from the bulk crystal, with 4 atomic layers. The lowest 2 are held at the bulk's places. Its cell has 64 Ru and 16 H, and one adsorbate on one side, which is 0.99 per nm².", "search": "The learned potential PET-MAD with D3 and another learned potential proposed poses from 208 starts and 48 further moves. DFT took a few steps in 10 trials, and went on to relax 3. The search was for the whole molecule, and didn't look for its reactions, whose products may lie much lower. Starts were put in contact, so a barrier may lie between the gas and a structure here.", "known_errors": "This sort of face wasn't checked against measurements. On others r²SCAN+rVV10 mostly bound small adsorbates too strongly, with mean errors of 23% for atoms, radicals and CO on bare metals, 31% for other molecules there and 41% on bare conducting compounds. Against the RPA on its own structures, on Cu, Ru, Mo and TiN, r²SCAN+rVV10 bound molecules more strongly by 0.42 eV on average (44%, in 38 cases), and atoms and radicals by 0.45 eV (12%, in 17). rev-vdW-DF2 did so by 21% and 13%. In 70 random cases, two searches that were at least as thorough as this one differed by over 0.05 eV in five (by up to 1.2 eV, or about 50%), and in a sixth only one of them found a minimum with the molecule whole. So a lower structure is missed in a few per cent or more. In 25 cases, 1.3 to 2 times the area moved the energy by 0.02 eV on average (1%), and 0.19 at most. On ten metallic faces two more held layers moved CO's and O's energies by 0.06 eV on average (2%), and by 0.13 at most.", "adsorption_energy_eV": {"r²SCAN+rVV10": -0.33, "rev-vdW-DF2": -0.25, "vdW-DF2": -0.27}, "agreement": "The 3 functionals agree on the sign. They span 0.08 eV, or 24% of r²SCAN+rVV10's value.", "in_r²SCAN+rVV10": {"geometry": {"about": "A bond here is a distance within 0.4 Å of the sum of two covalent radii, or 0.3 Å with H.", "binding": "No atom of it is within bonding distance of the surface, and it has no ordinary hydrogen bond.", "pair_that_comes_nearest_to_a_bond_ang": {"adsorbate S to surface Ru": 3.7}, "height_of_its_lowest_F_over_the_outermost_Ru_ang": 3.6, "its_most_changed_bonds_free_and_adsorbed_ang": {"S–F": [[1.663, 1.67], [1.662, 1.668], [1.562, 1.564], [1.562, 1.564]]}, "largest_move_in_the_slab_but_for_H_ang": {"Ru": 0.01}, "shortest_distance_to_its_periodic_images_ang": 7.79}, "parts_of_the_energy_eV": {"straining_the_slab": 0.0, "straining_the_adsorbate": 0.0, "joining_the_two_in_those_shapes": -0.33}, "rVV10's_term_within_the_whole_eV": -0.23, "bader_charges_e": {"net_on_the_adsorbate's_atoms": -0.05}, "dipole_of_the_free_adsorbate_debye": 0.59, "work_function_clean_and_covered_eV": [5.08, 5.26], "d_band_centre_of_the_clean_site_from_the_fermi_level_eV": {"Ru": -1.82}, "vibrations": {"about": "Harmonic and unscaled. The slab is fixed. Modes against the surface are rough, and those under 100 cm⁻¹ aren't listed.", "free_per_cm": [860, 828, 718, 537, 518, 509, 451, 339, 217], "adsorbed_per_cm": [841, 818, 677, 527, 511, 504, 443, 335, 227], "change_of_zero_point_energy_on_adsorption_eV": 0.01}, "structure": {"about": "In Å, from the slab's nearest atom, with z along the outward normal.", "cell_ang": [[10.788, 0.0, 0.0], [-5.394, 9.343, 0.0], [0.0, 0.0, 28.0]], "adsorbate": ["S -1.08 0.23 2.63", "F -0.11 -0.99 2.58", "F -1.23 0.40 4.18", "F -2.34 -0.86 2.69", "F 0.27 1.21 2.72"], "nearest_atoms_of_the_slab": ["H 0.00 0.00 0.00", "H -2.71 0.00 0.01", "H 1.35 2.34 0.02", "H -1.35 -2.34 0.02", "H 1.35 -2.34 0.02", "H -1.35 2.34 0.02", "H -4.05 -2.34 0.02", "Ru 0.00 -1.56 -1.02", "Ru -1.35 0.78 -1.02", "Ru -2.70 -1.56 -1.02", "H 2.70 0.00 0.02"]}}, "as_the_other_functionals_relaxed_it": {"rev-vdW-DF2": {"lattice_longer_by_percent": 0.5, "distance_from_its_S_to_Ru_ang": 3.78}, "vdW-DF2": {"lattice_longer_by_percent": 3.6, "distance_from_its_S_to_Ru_ang": 3.93}}, "orbital_levels_from_the_vacuum_eV": {"about": "An empty level within 1.2 eV of the vacuum is left out.", "r²SCAN+rVV10": {"free_adsorbate": {"highest_filled": -8.72, "lowest_empty": -3.04}}}, "runs_below": "They are those on the slab with its adsorbate, and any that ran out of memory. The references' had like inputs, and are left out with their warnings. The first steps were stopped after six on purpose, which the DFT code can call a failure.", "run_times": ["relaxations with a learned potential, and not DFT (85 atoms): 14 s on one shared H100.", "search for poses with the learned potential PET-MAD-S 1.6.0 and D3 (85 atoms): 1,012 s on 16 vCPUs (AMD EPYC).", "r²SCAN+rVV10 first steps from several poses in the DFT code, 3 runs (85 atoms): 541 to 1,603 s each on 8 vCPUs (AMD EPYC, Intel Xeon).", "r²SCAN+rVV10 relaxation, 3 runs (85 atoms): 89 to 1,439 s each on 8 vCPUs (AMD EPYC, Intel Xeon).", "r²SCAN+rVV10 forces at displaced structures, for vibrations, in the DFT code (85 atoms): 2,091 s on 8 vCPUs (AMD EPYC).", "r²SCAN+rVV10 single point, 2 runs (85 atoms): 495 to 496 s each on 8 vCPUs (AMD EPYC).", "rev-vdW-DF2 relaxation (85 atoms): 535 s on 8 vCPUs (Intel Xeon).", "rev-vdW-DF2 single point (85 atoms): 96 s on 8 vCPUs (AMD EPYC).", "vdW-DF2 relaxation (85 atoms): 321 s on 8 vCPUs (AMD EPYC).", "vdW-DF2 single point (85 atoms): 190 s on 8 vCPUs (Intel Xeon)."]}